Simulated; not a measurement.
{"film": "amorphous InGaZnO₄ of low density (5.24 g/cm³)", "defect": "a proton", "series": "Protons in whole cells of amorphous In–Ga–Zn oxides, from film to film", "method": "Plane-wave PAW DFT in our DFT code, at the one k-point (¼, ¼, ¼) and at the film's own fixed lattice. r²SCAN found the structures, with the middle of a smooth cutoff at 330 eV in the searches and then at 540 eV. HSE06, DD-PBE0 and HISS are single points at those structures, at 510 eV. DD-PBE0 has 1/ε∞ = 0.307 of exact exchange, by the film's calculated ε∞, and HISS is a double range-separated hybrid. An even number of electrons was relaxed without spin, and then tested for a lower magnetic state in r²SCAN, but not in the hybrids. \"HSE06, relaxed\" has each structure converged again in HSE06. The search alone was at the k-point (½, ½, ½). A site is named by the metals about its O in the perfect film. The proton was relaxed from three starts on every O, and from more on the lower ones, with no anneal of the film. The hydride was relaxed in holes throughout the cell, and again about the lowest. A minimum or a hop wasn't kept if its atoms that move over 0.5 Å are 20 or more, and form a chain across the cell, and so join their own images. A glass can relax for good when it's disturbed. So at low or limiting minima the defect was undone and the film relaxed, and any gain of over 0.05 eV was added back there, and at each minimum that is nearer to that film than to the first. That test can miss a gain, so a low site may still owe some of its depth to one. It can also find a gain that a form hadn't taken, which puts that form too high. At −1, H was also searched throughout the cell as a hydroxyl beside two electrons that metals trap, mostly by drawing two metals together as the O between them made way. That search was at (¼, ¼, ¼), and passed over any form whose undoing left the glass itself lower. Each such form has its own correction for images. It had no hops, so how fast it arises is unknown. Hops between those minima were then tried in rounds, the likeliest to carry the flow first, by nudged elastic bands or from guessed saddles, and each saddle was converged and relaxed down both sides. It gets the lesser of their gains, and lies no lower than either. A converged elastic band also joins its own ends, at its top, and a low one that failed to was run longer, with twice the images. A band can step over a narrow saddle or a gain, or pass through a minimum or a hop that spans the cell, and so may join its ends too low. The search paired only minima whose O lie within 3.5 Å in the perfect film, and tried at most two hops between two O. But the film can shift two O together, so a last stage also allowed pairs whose O lie further apart, and any hop that was guessed to be low. It tried those that were likely to lower the way across, in up to six rounds. The long-range barrier is the top of the lowest way that was found from a site to its own periodic image, over the cell's lowest site, without the zero-point energy. The diffusivity D is that of one defect in equilibrium on the whole periodic network, as the mean of three axes. The search aims at the lowest way in any direction, so D is often that of one channel, which repeats from cell to cell. Rates are from harmonic transition-state theory with quantum modes and no thermal expansion, times Skodje and Truhlar's tunnelling factor for a parabolic barrier. A prefactor is one saddle's rate divided by exp(−barrier/kT), so it includes the zero-point energy, which the barrier leaves out. Every method's rate has r²SCAN's prefactor, in which any other mode within 15 cm⁻¹ of zero counts as 15. The modes are the whole cell's, at the search's settings. A site's share of the time includes its vibrations' free energy, and a rate from the lowest site counts only for that site's share. Only the sites and saddles that matter most were converged at 540 eV, and have their own hybrids and modes. The rest keep the search's energies, moved as those moved on average, though a hybrid can reorder them by a few tenths of an eV. A linear fit of ours, of the hybrids' energies to interatomic distances, then picked any further minima of charge +1 that a hybrid might put under the lowest, and up to three of those were converged too. One was passed over if it lay in another relaxed film, or if its own or a neighbour's undoing showed a gain in r²SCAN, or by that fit one of over half its depth in a hybrid. No value is the fit's. It also picked saddles to converge, where their assumed heights made a hybrid's way across seem too low or too high. A step's free energy is never taken as lower than that of either end. Where unconverged minima more than halved D in that way, the weightiest were converged too. A missed hop would make D too low, and a missed deeper site too high. A real film also has rarer and deeper sites than one cell, and other defects that trap, so fewer defects should move more slowly there. A formation energy has the Fermi level at the same method's conduction edge, with the atoms at rest, counts O from ½O₂ and H from ½H₂, and has Kumagai and Oba's correction for a charge's images, as the mean over the cell's converged structures at that charge. The level is the Fermi level at which the lowest forms that were found at the two charges tie, wherever they lie in the cell. It's counted from that edge, so one in the gap is negative. D at the edge is for the Fermi level at the conduction edge, if the proton freely becomes the cell's lowest hydride or, where that was searched, its lowest hydroxyl beside two trapped electrons, which are assumed not to move. It counts H's own three modes in each. A hydride can in fact hop, which may raise it by several decades where the (+1/−1) level is in the gap, while a lower form at −1 would lower it. In, Ga and Zn count as bonded to O within 2.65, 2.35 and 2.5 Å, and to H within 2.45, 2.2 and 2.25. A bond to O is broken or made if it passes that by 0.15 Å on both sides. Each quantity is over those cells that have it. In 1 of the cells a low site came from another search, and is taken to be in equilibrium with the rest, though no hop joins it to the network.", "film's_making": "The film is modelled by 8 cubic, periodic and stoichiometric cells of 168 atoms, with no surface and no hydrogen of their own. A learned potential cooled each from a melt, at 10 K/ps from 1,900 to 700 K, in a swollen box that it then released, which left it less dense, with wider voids. r²SCAN relaxed the cells to zero pressure, though a cube keeps a shear stress of about 1 GPa, and aged them: it put a vacancy (neutral, and +2) or a proton at each O, or a hydride beside each metal atom, relaxed, undid that and relaxed again, and kept any form that was over 0.04 eV lower with no O–O or metal–metal bond. A wider search can still find lower ones. A sputtered or ALD film isn't made so, and its structure may differ.", "known_errors": {"sites": "In six cells of different compositions, r²SCAN's search for the proton went on with more starts at every O and about 70% more hops, which lowered the lowest site in one, by 0.06 eV. An anneal by a learned potential, of 32 ps at up to 900 K, then led to a deeper site in two, by 0.12 and 0.18 eV (9 and 15% of the long-range barrier), or in all six, by up to 0.5, if changes that span the cell count. None of those cells was of lowered density. Some of a site's depth in a hybrid may be a gain of the film's that r²SCAN lacks. The remaining tests were of defects at single sites in such films. Forms in five compositions were relaxed again in cells eight times as large, in r²SCAN at the lower cutoff and with no new search. Some bare vacancies then gave their electrons to the band, and fell by 0.4 to 1.5 eV (30% of r²SCAN's gap or more), so the small cell can hold forms that a film wouldn't. They were all three neutral ones whose filled level lay within 0.3 eV of the conduction edge, three of 13 from there to 0.7, and seven of nine at +1 within 0.6, but none of 13 deeper forms. With electrons kept at the defect, 39 levels moved by 0.05 eV (root mean square; 4% of that gap), and 81 formation energies by 0.06, but 20 others, in which more than five atoms move over 0.5 Å, by 0.18 (15%). At the same structures, 16 r²SCAN levels differed in VASP by 0.04 eV, and 40 formation energies by 0.07 (root mean squares; 3 and 5% of the gap). From each method's conduction edge, 29 levels lay on average 0.57 eV higher in r²SCAN than in the RPA with G₀W₀'s edge, and 0.40 higher in HSE06 (19 and 14% of G₀W₀'s gap). DD-PBE0's and HISS's differed from the RPA's by 2 and 5% of it (root mean squares), though their gaps are 17% wider. Those tests were made before the hydroxyl was searched at −1. With about twice the starts its energy stayed within 0.05 eV at 17 of 24 sites, fell at six, by up to 0.3 eV (about 25% of r²SCAN's gap), and rose at one, by 0.4. A site then also starts from the whole cell's other minima, which lowered about one in eight, by a median of 0.3 eV and up to 1.2. Others may be missed by as much. In cells eight times as large, 20 forms with two electrons trapped beside one H were relaxed again too. Five of the nine whose filled level lay over r²SCAN's conduction edge or within 0.3 eV of it gave them to the band, but none of 11 deeper ones. With their electrons kept, their levels moved by 0.05 eV (root mean square; 3% of r²SCAN's gap). With the hydroxyl, 13 r²SCAN levels differed in VASP by 0.02 eV (2% of the gap), and 11 lay on average 0.57 eV over the RPA's, HSE06's 0.36 over, DD-PBE0's 0.04 under and HISS's 0.06 over (19, 12, 1 and 2% of G₀W₀'s gap). The correction for images puts its whole charge at the H, which by a model of two point charges lowers its level by about 0.02 eV.", "diffusion": "In six cells of different compositions, r²SCAN's search went on with more starts at every O and about 70% more hops, but within its limits on which minima it pairs. That moved the barrier by at most 0.04 eV (3%), and D at 300 °C by at most 0.4 of a decade. An anneal by a learned potential, of 32 ps at up to 900 K, then led to a deeper site in two, by 0.12 and 0.18 eV (9 and 15% of the barrier, and about a decade in D), or in all six, by up to 0.5, if changes that span the cell count. In 14 cells the lowest site and the two weightiest saddles were converged again in a cell eight times as large, in r²SCAN at the lower cutoff and with no new search. The heights of 27 saddles moved by 0.12 eV (root mean square; 9% of the mean barrier), and by up to 0.3, while 1 didn't converge. None of those cells was of lowered density. Some of a site's depth in a hybrid may be a gain of the film's that r²SCAN lacks. The remaining tests were of single hops in such films. At the full cutoff and with opposite finite differences, 12 hops' r²SCAN prefactors moved by 0.08 of a decade (root mean square; 20%), but the harmonic approximation itself wasn't tested. At the same structures, 31 r²SCAN barriers differed in VASP by 0.05 eV (root mean square; 6%). Against the RPA at the same structures, 36 barriers of defects with H were on average 12% lower in r²SCAN, and 7 to 8% in HSE06 and DD-PBE0, while HISS's scattered by 12%. For 24 of bare vacancies, the root mean square difference was 5% in HSE06 and DD-PBE0, 10% in r²SCAN and 14% in HISS."}, "lab_check": {"sites": "We found no measured thermodynamic level or formation energy of this defect in an amorphous film, so those and their trends with composition are unchecked. r²SCAN and HSE06 make H a shallow donor in crystalline ZnO, In₂O₃ and β-Ga₂O₃, as H or muonium is observed to be, while DD-PBE0 and HISS put its (+1/−1) level 0.3 eV under β-Ga₂O₃'s conduction edge. In dense amorphous InGaZnO₄ each method makes the lowest H⁺ stabler than the lowest H⁻ up to the conduction edge, in all eight cells, and in HSE06 no neutral atom was stable at any of 58 sites, as measured carriers and muons imply. A hydroxyl beside two trapped electrons, which was searched after that check, is stabler than the cell's lowest H⁺ at the edge in one of them in DD-PBE0 and HISS, and in none in r²SCAN or HSE06. With no bar set, H⁻'s filled level there (at the 50 or so sites where it stood out from the valence band) was on average 27% shallower in HSE06 than a measured state that grows with H but may be OH's, and 3 to 6% deeper in HISS and DD-PBE0. Five of hydrogen's harmonic wavenumbers in crystalline ZnO and In₂O₃ were 5.3% from measured ones in r²SCAN (root mean square, with the stretches' anharmonicity taken out), which just misses our bar of 5%. HSE06's gap of amorphous InGaZnO₄ is 21% under measured ones, and DD-PBE0's and HISS's are 8 to 9% over.", "diffusion": "For H⁺ in crystalline In₂O₃, HSE06's diffusivity at 450 °C was 6 times the measured one, within our bar of 30 times, but its activation energy was 44% (0.21 eV) too high, which misses our bar of 25%. In amorphous InGaZnO₄, HSE06's diffusivity (a geometric mean of eight cells) was off from four measured ones by a factor of 12 (from the logarithms' root mean square), within the bar of 30, being about 12 times too low at 100 °C and 19 times too high at 400. Its activation energy was 54% (0.44 eV) over the slope through those four, which misses the bar of 25%, and the other methods' were 46 to 68% over. The search was widened after the first comparison, in which HSE06 had a factor of 14 and 61%. The four are from one study, by way of a later paper's figure, of films rich in H whose ratio we took to be 1:1:1, and don't lie on one line: deuterium's slope up to 200 °C is 0.89 eV, and H's from 300 °C is 1.29. In crystalline ZnO, where we set no bar as measured slopes disagree, HSE06's diffusivity at 300 °C was about 85 times two measured ones, which traps may lower. Models of films' anneals and transistors' drift that were built on like calculations have missed their tests against measurements."}, "density_g/cm³": 5.24, "cells": 8, "the level (+1/−1) between a cell's lowest forms, with H⁻ alone at −1, from the conduction edge, in eV": {"cells": 8, "mean": {"r²SCAN": 0.84, "HSE06": 0.66, "DD-PBE0": 0.15, "HISS": 0.35, "HSE06, relaxed": 0.61}, "standard_deviation": {"r²SCAN": 0.11, "HSE06": 0.13, "DD-PBE0": 0.13, "HISS": 0.14, "HSE06, relaxed": 0.12}, "least": {"r²SCAN": 0.63, "HSE06": 0.4, "DD-PBE0": -0.09, "HISS": 0.07, "HSE06, relaxed": 0.39}, "most": {"r²SCAN": 0.98, "HSE06": 0.83, "DD-PBE0": 0.32, "HISS": 0.51, "HSE06, relaxed": 0.79}}, "the level (+1/−1) between a cell's lowest forms, with the lower of H⁻ and a hydroxyl beside two trapped electrons, from the conduction edge, in eV": {"cells": 8, "mean": {"r²SCAN": 0.49, "HSE06": 0.27, "DD-PBE0": -0.23, "HISS": -0.02, "HSE06, relaxed": 0.21}, "standard_deviation": {"r²SCAN": 0.19, "HSE06": 0.23, "DD-PBE0": 0.22, "HISS": 0.23, "HSE06, relaxed": 0.26}, "least": {"r²SCAN": 0.14, "HSE06": -0.12, "DD-PBE0": -0.6, "HISS": -0.38, "HSE06, relaxed": -0.22}, "most": {"r²SCAN": 0.75, "HSE06": 0.62, "DD-PBE0": 0.14, "HISS": 0.37, "HSE06, relaxed": 0.58}, "note": "In 1 of those cells it rests on a trap that is shallow in r²SCAN, and half or more of such forms ionised in a larger cell."}, "a cell's lowest formation energy at charge +1, with the Fermi level at the conduction edge, in eV": {"cells": 8, "mean": {"r²SCAN": -1.14, "HSE06": -0.95, "DD-PBE0": -0.47, "HISS": -0.69, "HSE06, relaxed": -0.92}, "standard_deviation": {"r²SCAN": 0.11, "HSE06": 0.15, "DD-PBE0": 0.15, "HISS": 0.17, "HSE06, relaxed": 0.14}, "least": {"r²SCAN": -1.29, "HSE06": -1.18, "DD-PBE0": -0.68, "HISS": -0.97, "HSE06, relaxed": -1.12}, "most": {"r²SCAN": -0.97, "HSE06": -0.76, "DD-PBE0": -0.25, "HISS": -0.46, "HSE06, relaxed": -0.7}}, "a cell's lowest formation energy at charge −1 as H⁻, with the Fermi level at the conduction edge, in eV": {"cells": 8, "mean": {"r²SCAN": 0.54, "HSE06": 0.36, "DD-PBE0": -0.16, "HISS": 0.01, "HSE06, relaxed": 0.29}, "standard_deviation": {"r²SCAN": 0.21, "HSE06": 0.23, "DD-PBE0": 0.23, "HISS": 0.25, "HSE06, relaxed": 0.23}, "least": {"r²SCAN": 0.17, "HSE06": -0.04, "DD-PBE0": -0.55, "HISS": -0.41, "HSE06, relaxed": -0.06}, "most": {"r²SCAN": 0.81, "HSE06": 0.68, "DD-PBE0": 0.18, "HISS": 0.34, "HSE06, relaxed": 0.62}}, "the long-range barrier at charge +1, in eV": {"cells": 8, "mean": {"r²SCAN": 1.23, "HSE06": 1.29, "DD-PBE0": 1.34, "HISS": 1.45, "HSE06, relaxed": 1.3}, "standard_deviation": {"r²SCAN": 0.13, "HSE06": 0.13, "DD-PBE0": 0.14, "HISS": 0.15, "HSE06, relaxed": 0.13}, "least": {"r²SCAN": 1.04, "HSE06": 1.08, "DD-PBE0": 1.11, "HISS": 1.22, "HSE06, relaxed": 1.08}, "most": {"r²SCAN": 1.45, "HSE06": 1.46, "DD-PBE0": 1.51, "HISS": 1.64, "HSE06, relaxed": 1.45}}, "D's activation energy from 100 to 400 °C, in eV": {"cells": 8, "mean": {"r²SCAN": 1.13, "HSE06": 1.14, "DD-PBE0": 1.21, "HISS": 1.35, "HSE06, relaxed": 1.15}, "standard_deviation": {"r²SCAN": 0.2, "HSE06": 0.17, "DD-PBE0": 0.16, "HISS": 0.16, "HSE06, relaxed": 0.17}, "least": {"r²SCAN": 0.83, "HSE06": 0.9, "DD-PBE0": 0.94, "HISS": 1.1, "HSE06, relaxed": 0.9}, "most": {"r²SCAN": 1.47, "HSE06": 1.43, "DD-PBE0": 1.43, "HISS": 1.57, "HSE06, relaxed": 1.42}}, "the formation energy at charge +1 at the top of the lowest way of hops across a cell, with the Fermi level at the conduction edge, in eV": {"cells": 8, "mean": {"r²SCAN": 0.1, "HSE06": 0.34, "DD-PBE0": 0.88, "HISS": 0.76, "HSE06, relaxed": 0.38}, "standard_deviation": {"r²SCAN": 0.17, "HSE06": 0.17, "DD-PBE0": 0.16, "HISS": 0.15, "HSE06, relaxed": 0.16}, "least": {"r²SCAN": -0.22, "HSE06": -0.01, "DD-PBE0": 0.54, "HISS": 0.44, "HSE06, relaxed": 0.06}, "most": {"r²SCAN": 0.37, "HSE06": 0.6, "DD-PBE0": 1.11, "HISS": 0.92, "HSE06, relaxed": 0.64}}, "log10 of D, in cm²/s, at 100 °C": {"cells": 8, "mean": {"r²SCAN": -17.5, "HSE06": -17.6, "DD-PBE0": -18.2, "HISS": -19.7, "HSE06, relaxed": -17.7}, "standard_deviation": {"r²SCAN": 2.2, "HSE06": 2.1, "DD-PBE0": 1.9, "HISS": 2.0, "HSE06, relaxed": 2.1}}, "log10 of D, in cm²/s, at 200 °C": {"cells": 8, "mean": {"r²SCAN": -14.2, "HSE06": -14.3, "DD-PBE0": -14.7, "HISS": -15.9, "HSE06, relaxed": -14.4}, "standard_deviation": {"r²SCAN": 1.7, "HSE06": 1.7, "DD-PBE0": 1.5, "HISS": 1.6, "HSE06, relaxed": 1.7}}, "log10 of D, in cm²/s, at 300 °C": {"cells": 8, "mean": {"r²SCAN": -12.1, "HSE06": -12.2, "DD-PBE0": -12.5, "HISS": -13.3, "HSE06, relaxed": -12.2}, "standard_deviation": {"r²SCAN": 1.3, "HSE06": 1.4, "DD-PBE0": 1.3, "HISS": 1.3, "HSE06, relaxed": 1.4}}, "log10 of D, in cm²/s, at 400 °C": {"cells": 8, "mean": {"r²SCAN": -10.7, "HSE06": -10.7, "DD-PBE0": -10.9, "HISS": -11.6, "HSE06, relaxed": -10.7}, "standard_deviation": {"r²SCAN": 1.1, "HSE06": 1.1, "DD-PBE0": 1.1, "HISS": 1.1, "HSE06, relaxed": 1.2}}, "log10 of D at the edge, in cm²/s, at 100 °C": {"cells": 8, "mean": {"r²SCAN": -17.5, "HSE06": -18.0, "DD-PBE0": -24.6, "HISS": -22.1, "HSE06, relaxed": -18.6}, "standard_deviation": {"r²SCAN": 2.2, "HSE06": 2.3, "DD-PBE0": 5.7, "HISS": 4.5, "HSE06, relaxed": 2.8}}, "log10 of D at the edge, in cm²/s, at 200 °C": {"cells": 8, "mean": {"r²SCAN": -14.2, "HSE06": -14.6, "DD-PBE0": -19.6, "HISS": -17.7, "HSE06, relaxed": -15.1}, "standard_deviation": {"r²SCAN": 1.7, "HSE06": 1.7, "DD-PBE0": 4.5, "HISS": 3.4, "HSE06, relaxed": 2.1}}, "log10 of D at the edge, in cm²/s, at 300 °C": {"cells": 8, "mean": {"r²SCAN": -12.1, "HSE06": -12.4, "DD-PBE0": -16.4, "HISS": -14.9, "HSE06, relaxed": -12.8}, "standard_deviation": {"r²SCAN": 1.3, "HSE06": 1.4, "DD-PBE0": 3.7, "HISS": 2.7, "HSE06, relaxed": 1.6}}, "log10 of D at the edge, in cm²/s, at 400 °C": {"cells": 8, "mean": {"r²SCAN": -10.7, "HSE06": -10.8, "DD-PBE0": -14.2, "HISS": -12.9, "HSE06, relaxed": -11.2}, "standard_deviation": {"r²SCAN": 1.1, "HSE06": 1.2, "DD-PBE0": 3.1, "HISS": 2.2, "HSE06, relaxed": 1.3}}, "r²SCAN's_energy_at_charge_+1,_over_its_cell's_mean,_by_the_metals_about_the_O_eV": {"InZn2": "-0.38, with a standard deviation of 0.27 over 24 sites", "In2Zn": "-0.31, with a standard deviation of 0.30 over 46 sites", "In3": "-0.24, with a standard deviation of 0.23 over 21 sites", "GaZn2": "-0.18, with a standard deviation of 0.24 over 37 sites", "InGaZn": "-0.07, with a standard deviation of 0.30 over 133 sites", "InZn3": "-0.05, with a standard deviation of 0.42 over 16 sites", "In2Zn2": "-0.05, with a standard deviation of 0.39 over 53 sites", "In3Zn": "-0.05, with a standard deviation of 0.44 over 24 sites", "In2Ga": "-0.02, with a standard deviation of 0.38 over 79 sites", "InGaZn2": "0.03, with a standard deviation of 0.30 over 40 sites", "Ga2Zn": "0.07, with a standard deviation of 0.36 over 84 sites", "In2GaZn": "0.14, with a standard deviation of 0.39 over 44 sites", "Ga2Zn2": "0.15, with a standard deviation of 0.31 over 9 sites", "InGa2": "0.16, with a standard deviation of 0.35 over 69 sites", "In4": "0.19, with a standard deviation of 0.35 over 11 sites", "GaZn3": "0.22, with a standard deviation of 0.24 over 11 sites", "In3Ga": "0.27, with a standard deviation of 0.35 over 16 sites", "InGa2Zn": "0.29, with a standard deviation of 0.50 over 18 sites", "Ga3": "0.63, with a standard deviation of 0.27 over 12 sites"}}